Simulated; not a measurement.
{"formula": "CaAl2SiO6", "space_group": "C2", "property": "Raman spectrum", "method": {"name": "harmonic modes at Γ, from force constants, Born charges and Raman tensors by perturbation theory in r²SCAN, with Placzek's formula for a powder's areas at 532 nm and 300 K, off resonance", "program": "The DFT code, with our own scripts for the modes, their symmetries and their areas", "known_error": "In our tests on 40 insulators, half of 110 measured Raman lines were met within 1.4%, and nine in ten within 7%; the line of largest area was the one that is measured strongest in 8 of 10 crystals (whose spectra we took from memory), and no efficiency was set against a measured one."}, "notes": ["Strongest means of largest area. Widths aren't calculated, and a narrow line may stand taller.", "Only a few kinds of bond are examined in naming a mode's motion, so it may also stretch others.", "Stability away from Γ wasn't calculated.", "The remaining notes are on the crystal's structure and ground state.", "The gap in r²SCAN is typically 20 to 30% too narrow, by our tests."], "caution": "Some of these results are doubtful; see the notes after them.", "structure": {"cell": {"a": 9.604, "b": 8.633, "c": 5.281, "beta": 105.93}, "sites": [["Ca", "2a", 0, 0, 0], ["Ca", "2b", 0, 0.3775, 0.5], ["Al", "2a", 0, 0.5996, 0], ["Al", "2b", 0, 0.7789, 0.5], ["Al", "4c", 0.2146, 0.2878, 0.0368], ["Si", "4c", 0.2091, 0.0931, 0.5323], ["O", "4c", 0.0959, 0.7712, 0.8627], ["O", "4c", 0.1134, 0.6071, 0.3825], ["O", "4c", 0.1283, 0.4597, 0.928], ["O", "4c", 0.1389, 0.9244, 0.4458], ["O", "4c", 0.1431, 0.2031, 0.2756], ["O", "4c", 0.1459, 0.1636, 0.7628]], "relaxed_in": "r²SCAN", "starting_structure": "a calculated one from the Open Quantum Materials Database"}, "values": {"lines_allowed_by_symmetry": 57, "strongest_line_cm-1": 665, "strongest_line_percent_of_area": 17, "strongest_line_efficiency_1e-9_per_cm_per_sr": 9.9, "total_efficiency_1e-9_per_cm_per_sr": 60, "lines": [{"frequency_cm-1": 136, "symmetry": "B", "area_percent_of_strongest": 1, "kinetic_energy_and_motion": "Ca 70%"}, {"frequency_cm-1": 160, "symmetry": "A", "area_percent_of_strongest": 27, "kinetic_energy_and_motion": "O 65%, Si 18%, Al 17%"}, {"frequency_cm-1": 164, "symmetry": "B", "area_percent_of_strongest": 1, "kinetic_energy_and_motion": "Ca 51%, O 37%"}, {"frequency_cm-1": 198, "symmetry": "B", "area_percent_of_strongest": "<1", "kinetic_energy_and_motion": "O 61%, Al 18%"}, {"frequency_cm-1": 204, "symmetry": "B", "area_percent_of_strongest": 2, "kinetic_energy_and_motion": "O 67%, Al 18%"}, {"frequency_cm-1": 206, "symmetry": "A", "area_percent_of_strongest": 6, "kinetic_energy_and_motion": "O 45%, Ca 30%"}, {"frequency_cm-1": 211, "symmetry": "B", "area_percent_of_strongest": 6, "kinetic_energy_and_motion": "Ca 75%, O 17%"}, {"frequency_cm-1": 215, "symmetry": "A", "area_percent_of_strongest": 12, "kinetic_energy_and_motion": "O 46%, Ca 37%"}, {"frequency_cm-1": 242, "symmetry": "B", "area_percent_of_strongest": 17, "kinetic_energy_and_motion": "Al 46%, O 30%, Ca 16%"}, {"frequency_cm-1": 248, "symmetry": "A", "area_percent_of_strongest": "<1", "kinetic_energy_and_motion": "Ca 63%, O 21%"}, {"frequency_cm-1": 262, "symmetry": "B", "area_percent_of_strongest": 4, "kinetic_energy_and_motion": "Ca 67%, O 25%"}, {"frequency_cm-1": 269, "symmetry": "A", "area_percent_of_strongest": 3, "kinetic_energy_and_motion": "O 68%, Al 20%"}, {"frequency_cm-1": 291, "symmetry": "A", "area_percent_of_strongest": 13, "kinetic_energy_and_motion": "O 41%, Al 38%"}, {"frequency_cm-1": 291, "symmetry": "B", "area_percent_of_strongest": 4, "kinetic_energy_and_motion": "O 64%, Al 25%"}, {"frequency_cm-1": 293, "symmetry": "B", "area_percent_of_strongest": 3, "kinetic_energy_and_motion": "O 77%"}, {"frequency_cm-1": 299, "symmetry": "A", "area_percent_of_strongest": 5, "kinetic_energy_and_motion": "O 65%, Al 17%"}, {"frequency_cm-1": 307, "symmetry": "B", "area_percent_of_strongest": 3, "kinetic_energy_and_motion": "O 46%, Al 40%"}, {"frequency_cm-1": 316, "symmetry": "B", "area_percent_of_strongest": 1, "kinetic_energy_and_motion": "O 66%"}, {"frequency_cm-1": 333, "symmetry": "A", "area_percent_of_strongest": 5, "kinetic_energy_and_motion": "O 64%, Al 26%"}, {"frequency_cm-1": 340, "symmetry": "A", "area_percent_of_strongest": 25, "kinetic_energy_and_motion": "O 63%, Al 18%"}, {"frequency_cm-1": 352, "symmetry": "B", "area_percent_of_strongest": 4, "kinetic_energy_and_motion": "O 60%, Al 30%"}, {"frequency_cm-1": 365, "symmetry": "B", "area_percent_of_strongest": 11, "kinetic_energy_and_motion": "O 50%, Al 40%"}, {"frequency_cm-1": 367, "symmetry": "A", "area_percent_of_strongest": 27, "kinetic_energy_and_motion": "O 76%, Al 21%"}, {"frequency_cm-1": 373, "symmetry": "A", "area_percent_of_strongest": 24, "kinetic_energy_and_motion": "O 80%, Al 16%"}, {"frequency_cm-1": 380, "symmetry": "B", "area_percent_of_strongest": 8, "kinetic_energy_and_motion": "O 58%, Al 36%"}, {"frequency_cm-1": 394, "symmetry": "B", "area_percent_of_strongest": 7, "kinetic_energy_and_motion": "O 83%"}, {"frequency_cm-1": 401, "symmetry": "A", "area_percent_of_strongest": 15, "kinetic_energy_and_motion": "O 80%, Al 16%"}, {"frequency_cm-1": 413, "symmetry": "B", "area_percent_of_strongest": 9, "kinetic_energy_and_motion": "O 54%, Al 39%"}, {"frequency_cm-1": 423, "symmetry": "A", "area_percent_of_strongest": 6, "kinetic_energy_and_motion": "O 63%, Al 24%"}, {"frequency_cm-1": 426, "symmetry": "B", "area_percent_of_strongest": 10, "kinetic_energy_and_motion": "O 73%, Al 20%"}, {"frequency_cm-1": 446, "symmetry": "A", "area_percent_of_strongest": 11, "kinetic_energy_and_motion": "O 80%"}, {"frequency_cm-1": 466, "symmetry": "B", "area_percent_of_strongest": 2, "kinetic_energy_and_motion": "O 83%; stretches Al–O"}, {"frequency_cm-1": 472, "symmetry": "A", "area_percent_of_strongest": 1, "kinetic_energy_and_motion": "O 72%, Al 24%"}, {"frequency_cm-1": 510, "symmetry": "A", "area_percent_of_strongest": 10, "kinetic_energy_and_motion": "O 75%, Al 19%"}, {"frequency_cm-1": 519, "symmetry": "B", "area_percent_of_strongest": 3, "kinetic_energy_and_motion": "Al 52%, O 41%; stretches Al–O"}, {"frequency_cm-1": 524, "symmetry": "A", "area_percent_of_strongest": 24, "kinetic_energy_and_motion": "O 65%, Al 32%; stretches Al–O"}, {"frequency_cm-1": 536, "symmetry": "B", "area_percent_of_strongest": "<1", "kinetic_energy_and_motion": "O 90%; stretches Al–O"}, {"frequency_cm-1": 549, "symmetry": "A", "area_percent_of_strongest": 4, "kinetic_energy_and_motion": "O 74%, Al 17%"}, {"frequency_cm-1": 558, "symmetry": "A", "area_percent_of_strongest": 7, "kinetic_energy_and_motion": "O 79%"}, {"frequency_cm-1": 561, "symmetry": "B", "area_percent_of_strongest": 4, "kinetic_energy_and_motion": "O 54%, Al 23%, Si 22%"}, {"frequency_cm-1": 573, "symmetry": "B", "area_percent_of_strongest": 2, "kinetic_energy_and_motion": "Al 51%, O 46%; stretches Al–O"}, {"frequency_cm-1": 630, "symmetry": "B", "area_percent_of_strongest": 2, "kinetic_energy_and_motion": "O 50%, Al 35%; stretches Al–O"}, {"frequency_cm-1": 637, "symmetry": "A", "area_percent_of_strongest": 17, "kinetic_energy_and_motion": "O 37%, Al 35%, Si 28%; stretches Al–O"}, {"frequency_cm-1": 665, "symmetry": "A", "area_percent_of_strongest": 100, "kinetic_energy_and_motion": "O 60%, Si 20%, Al 19%"}, {"frequency_cm-1": 684, "symmetry": "B", "area_percent_of_strongest": "<1", "kinetic_energy_and_motion": "Al 39%, O 36%, Si 24%; stretches Al–O"}, {"frequency_cm-1": 760, "symmetry": "B", "area_percent_of_strongest": 2, "kinetic_energy_and_motion": "O 76%, Al 22%; stretches Al–O"}, {"frequency_cm-1": 765, "symmetry": "A", "area_percent_of_strongest": 2, "kinetic_energy_and_motion": "O 78%, Al 18%; stretches Al–O"}, {"frequency_cm-1": 835, "symmetry": "B", "area_percent_of_strongest": 1, "kinetic_energy_and_motion": "O 69%, Al 18%; stretches Al–O"}, {"frequency_cm-1": 859, "symmetry": "A", "area_percent_of_strongest": 7, "kinetic_energy_and_motion": "O 69%, Al 28%; stretches Al–O"}, {"frequency_cm-1": 889, "symmetry": "B", "area_percent_of_strongest": "<1", "kinetic_energy_and_motion": "O 73%, Al 15%; stretches Al–O and Si–O"}, {"frequency_cm-1": 928, "symmetry": "A", "area_percent_of_strongest": 92, "kinetic_energy_and_motion": "O 78%, Si 16%; stretches Si–O and Al–O"}, {"frequency_cm-1": 949, "symmetry": "A", "area_percent_of_strongest": 19, "kinetic_energy_and_motion": "O 71%, Si 25%; stretches Si–O"}, {"frequency_cm-1": 951, "symmetry": "B", "area_percent_of_strongest": 5, "kinetic_energy_and_motion": "O 67%, Si 31%; stretches Si–O"}, {"frequency_cm-1": 971, "symmetry": "A", "area_percent_of_strongest": 18, "kinetic_energy_and_motion": "O 67%, Si 31%; stretches Si–O"}, {"frequency_cm-1": 977, "symmetry": "B", "area_percent_of_strongest": 4, "kinetic_energy_and_motion": "O 67%, Si 31%; stretches Si–O"}, {"frequency_cm-1": 1007, "symmetry": "A", "area_percent_of_strongest": 2, "kinetic_energy_and_motion": "O 75%, Si 24%; stretches Si–O"}, {"frequency_cm-1": 1008, "symmetry": "B", "area_percent_of_strongest": "<1", "kinetic_energy_and_motion": "O 75%, Si 23%; stretches Si–O"}], "optical_modes_by_where_symmetry_allows_them": {"Raman and infrared": "27A + 30B"}, "mean_electronic_permittivity": 2.98}, "ground_state": {"method": "r²SCAN", "program": "dft", "energy_above_hull_meV_per_atom": 21, "magnetic_order": "none"}, "notes_on_the_results": {"notes": ["The line at 928 cm⁻¹ is 92% as strong as the strongest, so a small error could make them change places.", "In the vibration at 665 cm⁻¹, with the largest move of an atom taken as 0.1 Å, the first-order changes of length include +0.01 to +0.07 Å for Si–O (1.62 to 1.64 Å long, and changing most at 1.63), −0.04 to +0.12 Å for Al–O (1.72 to 2.04 Å long, and changing most at 1.75) and −0.06 to −0.01 Å for Ca–O (2.37 to 2.55 Å long, and changing most at 2.54).", "For the three strongest lines, the sites with at least 15% of the kinetic energy are: O5 (30%), Si (20%) and Al3 (19%) in the A line at 665 cm⁻¹; O2 (33%), O6 (18%), Si (16%) and O4 (15%) in the A line at 928 cm⁻¹; O4 (37%) in the A line at 367 cm⁻¹. An element's sites are numbered in the structure's order.", "Polar modes are given at their transverse frequencies, with only the Raman area that is scattered within about 15 cm⁻¹ of those. Their longitudinal and oblique waves scatter at other frequencies, up to 1074 cm⁻¹, and are left out of the lines, the total and the shares."]}, "run_times": {"this_property": ["r²SCAN DFPT Γ-point phonons, permittivity and Born charges with their ground state (20 atoms, 48 k-points, further k-points of its own for the field's response): 84 s on 16 vCPUs (Intel Xeon).", "r²SCAN DFPT Raman tensors and χ⁽²⁾ with their ground state (20 atoms, 3×3×3 k-mesh, 80-point k-mesh for the density and further k-points of its own for the field's response): 99 s on 16 vCPUs (Intel Xeon).", "Together these used 49 vCPU-minutes."]}}